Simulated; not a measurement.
{"material": "amorphous SiO₂/largely crystalline HfO₂ with an oxide layer of Dy, at 10.9×10¹⁴ cations/cm²", "family": "thinner and thicker dipole layers between amorphous silica and largely crystalline hafnia", "design": {"dopant": "Dy", "codopant": null, "share": 50, "cations": 12}, "added_cations_1e14_per_cm2": {"Dy": 10.88}, "method": "Learned potentials made this structure. NEP89 quenched the two films, and PET-MAD relaxed them, and then, with every mass set to 25 u, melted the middle of the stack at 5000 K, held it at 3200 K for 4.5 ps, cooled it to 1400 K in 9 ps and then to 100 K, and relaxed it. r²SCAN in our DFT code at 500 eV (PAW, Γ point, dipole correction) then relaxed it for up to 12 steps, towards 0.12 eV/Å. Atoms tagged 0 stayed where the potentials put them, and those tagged 2 moved as one body. The undoped stacks' and crystalline oxides' values were calculated beforehand in our DFT code, with the same PAW files. A threshold shift is the vacuum step of a blank, which is the same stack with a layer of HfO₂, less this stack's. The learned potential is poor for open 4f shells, so it melted Y in place of Dy, and only the DFT relaxation tells the two apart. There Dy is trivalent, with its 4f electrons held in the core, so their levels are left out of the gap. The blank's layer has as many cations as this one. What HSE06 adds to the blank is taken from a blank with eight. No cell was tested for whether bonds still join the silica to the hafnia.", "check_against_measurements": "At this dose the method failed its check. With La, Al and Y, mean shifts from the blank were 0.37 V off, where predicting no shift gives 0.29, though the three came out in the measured order. From the stack with no layer, which wasn't the check's zero, they were 0.20 V off. The measured values were interpolated or scaled from other doses, and the other elements and quantities are unchecked at this one. Measured with Dy alone, in other stacks: about −0.25 V from a 1 nm cap, of which an unknown share reached the interface (Van Elshocht et al., Journal of Vacuum Science and Technology B 27, 209, 2009).", "limits": "There is no silicon channel, gate metal or fixed charge, and the layer was put at the interface by hand. The potentials have no explicit long-range electrostatics. PET-MAD's energies favour large dipoles more than r²SCAN's do, so it probably exaggerates differences between layers. The slab's free faces can set its gap. The melt's height is fixed by an assumed volume for each oxide, which the added thickness mostly repeats.", "note": "This is one small glass. Its step scatters from glass to glass by 0.6 to 1.2 V, depending on the layer, so only the mean of many is a prediction. A state's shares are as our DFT code divides it among the atoms, and another division would give other shares.", "caution": "Some of these results are doubtful; see the notes after them.", "zero_of_the_shifts": "The blank only adds HfO₂ to HfO₂, which should shift nothing, yet its vacuum step lies 0.41 ± 0.05 V from that of the stack with no layer, for an unknown cause. So the zero of these shifts is unsure by about that much, and those from the blank were mostly more negative than the measured ones.", "threshold_shift_of_all_cells_V": {"mean": -0.648, "standard_error": 0.07, "cells": 127, "mean_from_the_stack_with_no_layer": -0.243}, "r2SCAN": {"vacuum_step_hafnia_less_silica_eV": -1.124, "slab_gap_eV": 3.963, "highest_filled_state_shares": {"O": 0.95, "Si": 0.01, "Hf": 0.01, "Dy": 0.04}, "lowest_empty_state_shares": {"O": 0.45, "Si": 0.0, "Hf": 0.54, "Dy": 0.01}, "threshold_shift_V": -0.59, "largest_force_left_eV_per_angstrom": 0.064, "dopants": {"Dy": {"effective_coordination_number": 5.13, "oxygen_bond_angstrom": 2.269, "share_of_its_oxygens_on_Si": 0.53, "share_of_its_oxygens_on_Hf": 0.42}}, "Si_O_Si_bridges": 39, "oxygens_on_one_Si": 18, "O_O_bonds": 0}, "structure_from_the_learned_potentials": {"cell_angstrom": [10.5, 10.5, 31.0], "elements": "O Si Si O O Si Si O O Si O O O O O O Si Si O O O O O Si O O O O O Si O O Si Si Si O O O O O Si O Si O O Si O Si O O O O O O Si Si Si O Si O Si O O O O O Si Si Si O O O O O O O Hf O O Hf Hf O Hf O Hf O O Hf O O O Hf O O Hf O Hf O O Hf O O O O Hf O O O Hf Hf O O O Hf O Hf O Hf O O O Hf O Hf O Hf O O O Hf O O Hf O O Hf O Hf O O O Hf O O O O O O Dy Dy O O Dy O O O O Dy O Dy O O Dy O Dy O Dy Dy Dy Dy O O Dy O", "tags": "011101101001001000001100111100000101100011010011010001100011010011011000122121121211212112122221111211222212211222212111211221121211122122112122111111111111111111111111111111", "positions_angstrom": [[3.617, 1.126, 7.594], [3.599, 0.195, 11.07], [0.598, 0.218, 11.63], [8.351, 1.495, 10.51], [2.63, 7.328, 5.767], [9.014, 5.965, 15.193], [1.17, 4.484, 15.046], [6.095, 4.151, 6.004], [2.235, 9.867, 18.165], [1.507, 3.139, 6.39], [9.418, 0.23, 6.221], [1.641, 8.103, 10.079], [2.141, 4.634, 6.151], [0.182, 6.115, 6.213], [6.303, 3.076, 10.385], [10.441, 2.784, 6.058], [6.279, 2.517, 6.194], [1.749, 6.162, 6.543], [7.219, 9.412, 7.073], [8.988, 1.961, 8.144], [2.2, 0.051, 11.878], [8.824, 2.708, 18.107], [2.459, 2.173, 5.493], [8.832, 9.543, 7.174], [1.998, 4.288, 16.416], [4.0, 9.308, 10.316], [8.956, 4.183, 10.608], [10.353, 6.418, 11.217], [9.32, 8.074, 6.777], [2.61, 7.685, 8.863], [4.846, 8.746, 6.534], [6.202, 2.205, 7.793], [6.778, 5.261, 6.995], [2.167, 0.88, 17.494], [9.443, 6.507, 7.149], [0.281, 0.9, 10.167], [5.564, 0.3, 14.878], [1.699, 2.822, 7.985], [9.465, 6.393, 8.781], [7.808, 2.2, 5.743], [0.822, 7.767, 11.437], [5.156, 7.256, 11.58], [3.26, 8.761, 6.31], [7.759, 6.526, 10.887], [5.09, 1.649, 5.478], [9.194, 1.832, 6.519], [3.271, 1.463, 10.061], [5.279, 9.982, 13.47], [9.324, 9.931, 8.672], [8.701, 5.269, 13.723], [3.969, 6.852, 9.176], [2.619, 8.9, 7.788], [6.53, 4.688, 8.494], [0.13, 5.751, 15.448], [7.796, 2.95, 11.014], [3.077, 2.262, 8.621], [6.088, 8.315, 7.44], [6.265, 6.781, 6.95], [9.08, 5.902, 10.295], [1.773, 4.656, 13.568], [3.602, 1.123, 5.963], [3.413, 6.729, 15.385], [8.343, 5.433, 6.65], [1.749, 6.509, 8.151], [8.195, 5.007, 16.251], [10.485, 9.188, 11.744], [5.746, 3.326, 8.871], [9.359, 0.925, 9.359], [4.866, 7.898, 10.146], [5.972, 8.356, 9.073], [3.092, 10.142, 5.46], [4.138, 3.494, 8.721], [2.921, 0.769, 16.054], [0.272, 7.909, 23.516], [0.321, 9.66, 25.471], [6.079, 1.579, 19.42], [1.687, 9.658, 23.996], [5.724, 5.529, 13.854], [3.135, 1.837, 18.397], [6.936, 2.651, 24.015], [8.258, 9.174, 20.318], [5.524, 0.906, 23.526], [7.769, 2.777, 19.89], [1.583, 4.334, 19.339], [9.528, 4.402, 25.107], [1.097, 1.008, 19.974], [8.38, 9.656, 25.536], [9.294, 5.023, 21.689], [9.484, 9.348, 18.53], [8.047, 4.401, 23.728], [6.497, 4.383, 19.575], [6.936, 6.152, 24.014], [3.122, 9.656, 25.531], [8.382, 6.156, 25.536], [1.687, 2.657, 23.993], [3.669, 4.148, 20.868], [2.669, 9.991, 20.196], [1.205, 6.092, 21.754], [1.726, 7.966, 19.904], [6.939, 9.653, 24.01], [1.762, 9.601, 21.921], [9.962, 6.356, 17.955], [5.566, 2.652, 25.487], [5.52, 4.401, 23.528], [1.686, 6.158, 23.996], [2.802, 7.909, 23.712], [9.078, 4.635, 19.802], [8.05, 7.903, 23.723], [9.526, 7.904, 25.106], [5.582, 4.785, 21.275], [4.571, 9.48, 20.053], [5.522, 7.897, 23.528], [8.38, 2.651, 25.54], [9.528, 0.905, 25.105], [5.566, 6.15, 25.487], [2.432, 2.676, 20.269], [0.27, 4.407, 23.515], [5.569, 0.808, 21.182], [6.449, 2.681, 21.747], [9.741, 9.701, 21.61], [0.323, 2.658, 25.472], [2.666, 5.941, 20.127], [4.598, 6.477, 20.577], [4.269, 4.406, 25.108], [5.565, 9.654, 25.477], [0.442, 8.015, 21.479], [9.239, 7.269, 20.802], [2.804, 0.906, 23.71], [3.218, 6.605, 18.303], [4.269, 7.905, 25.108], [7.351, 5.707, 21.873], [6.892, 9.842, 21.697], [10.265, 1.202, 21.475], [2.8, 4.41, 23.712], [0.322, 6.156, 25.473], [9.09, 0.721, 17.73], [0.275, 0.911, 23.514], [4.27, 0.904, 25.107], [9.115, 2.924, 21.562], [1.315, 2.613, 21.91], [8.053, 0.904, 23.72], [5.053, 7.833, 18.728], [3.123, 2.657, 25.523], [3.123, 6.159, 25.528], [0.634, 1.361, 17.215], [4.791, 0.421, 12.191], [7.003, 7.956, 19.277], [8.362, 7.452, 15.097], [7.085, 6.978, 12.836], [3.333, 8.913, 15.75], [3.604, 1.166, 21.057], [7.193, 0.381, 17.266], [0.622, 8.145, 17.69], [5.791, 6.331, 17.585], [5.415, 3.301, 16.18], [8.66, 0.831, 19.975], [9.182, 0.173, 15.721], [7.782, 6.013, 18.458], [5.001, 9.094, 17.179], [3.602, 6.556, 13.268], [6.704, 9.158, 13.358], [7.865, 3.001, 12.63], [7.348, 9.465, 15.564], [1.145, 9.132, 15.797], [6.856, 3.926, 14.621], [4.133, 8.853, 13.742], [10.123, 3.644, 12.804], [0.61, 0.651, 14.981], [0.008, 4.283, 17.772], [4.124, 5.211, 16.688], [0.114, 1.259, 12.795], [1.816, 7.424, 12.608], [5.21, 1.304, 17.087], [0.133, 3.177, 14.897]]}, "structure_after_r2SCAN": {"cell_angstrom": [10.5, 10.5, 31.0], "elements": "O Si Si O O Si Si O O Si O O O O O O Si Si O O O O O Si O O O O O Si O O Si Si Si O O O O O Si O Si O O Si O Si O O O O O O Si Si Si O Si O Si O O O O O Si Si Si O O O O O O O Hf O O Hf Hf O Hf O Hf O O Hf O O O Hf O O Hf O Hf O O Hf O O O O Hf O O O Hf Hf O O O Hf O Hf O Hf O O O Hf O Hf O Hf O O O Hf O O Hf O O Hf O Hf O O O Hf O O O O O O Dy Dy O O Dy O O O O Dy O Dy O O Dy O Dy O Dy Dy Dy Dy O O Dy O", "tags": "011101101001001000001100111100000101100011010011010001100011010011011000122121121211212112122221111211222212211222212111211221121211122122112122111111111111111111111111111111", "positions_angstrom": [[3.617, 1.126, 7.594], [3.579, 0.207, 11.02], [0.603, 0.27, 11.518], [8.381, 1.491, 10.503], [2.63, 7.328, 5.767], [9.006, 6.085, 15.005], [1.191, 4.611, 14.851], [6.095, 4.151, 6.004], [2.144, 10.069, 17.844], [1.507, 3.139, 6.39], [9.418, 0.23, 6.221], [1.626, 8.098, 10.066], [2.141, 4.634, 6.151], [0.182, 6.115, 6.213], [6.302, 3.056, 10.376], [10.441, 2.784, 6.058], [6.279, 2.517, 6.194], [1.749, 6.162, 6.543], [7.219, 9.412, 7.073], [8.988, 1.961, 8.144], [2.185, 0.05, 11.838], [8.739, 2.877, 17.802], [2.459, 2.173, 5.493], [8.832, 9.543, 7.174], [2.002, 4.423, 16.217], [3.975, 9.314, 10.27], [8.935, 4.201, 10.549], [10.321, 6.45, 11.206], [9.32, 8.074, 6.777], [2.61, 7.685, 8.863], [4.846, 8.746, 6.534], [6.202, 2.205, 7.793], [6.778, 5.261, 6.995], [2.116, 1.073, 17.161], [9.443, 6.507, 7.149], [0.339, 0.924, 10.04], [5.633, 0.442, 14.674], [1.699, 2.822, 7.985], [9.465, 6.393, 8.781], [7.808, 2.2, 5.743], [0.774, 7.821, 11.417], [5.129, 7.261, 11.543], [3.26, 8.761, 6.31], [7.719, 6.541, 10.834], [5.09, 1.649, 5.478], [9.194, 1.832, 6.519], [3.229, 1.482, 10.047], [5.308, 10.071, 13.321], [9.324, 9.931, 8.672], [8.67, 5.378, 13.551], [3.969, 6.852, 9.176], [2.619, 8.9, 7.788], [6.53, 4.688, 8.494], [0.126, 5.866, 15.233], [7.803, 2.946, 10.984], [3.077, 2.262, 8.621], [6.088, 8.315, 7.44], [6.265, 6.781, 6.95], [9.05, 5.923, 10.28], [1.806, 4.759, 13.373], [3.602, 1.123, 5.963], [3.371, 6.82, 15.167], [8.343, 5.433, 6.65], [1.749, 6.509, 8.151], [8.202, 5.12, 16.072], [10.441, 9.263, 11.647], [5.746, 3.326, 8.871], [9.369, 0.926, 9.336], [4.855, 7.914, 10.123], [5.972, 8.356, 9.073], [3.092, 10.142, 5.46], [4.138, 3.494, 8.721], [2.837, 0.898, 15.714], [0.126, 8.161, 23.16], [0.175, 9.913, 25.115], [5.973, 1.749, 19.1], [1.54, 9.911, 23.64], [5.693, 5.581, 13.798], [3.065, 2.019, 18.081], [6.789, 2.904, 23.658], [8.134, 9.408, 20.01], [5.378, 1.159, 23.17], [7.645, 2.974, 19.552], [1.436, 4.572, 19.028], [9.381, 4.655, 24.75], [0.95, 1.236, 19.62], [8.233, 9.908, 25.18], [9.145, 5.248, 21.346], [9.431, 9.527, 18.256], [7.901, 4.654, 23.372], [6.38, 4.579, 19.22], [6.789, 6.405, 23.658], [2.976, 9.909, 25.174], [8.235, 6.408, 25.18], [1.54, 2.91, 23.637], [3.558, 4.349, 20.488], [2.546, 10.227, 19.861], [1.141, 6.353, 21.431], [1.616, 8.187, 19.563], [6.792, 9.906, 23.654], [1.608, 9.85, 21.568], [9.847, 6.563, 17.651], [5.419, 2.904, 25.13], [5.374, 4.654, 23.172], [1.539, 6.411, 23.64], [2.655, 8.161, 23.356], [8.964, 4.831, 19.468], [7.904, 8.156, 23.366], [9.379, 8.157, 24.75], [5.458, 4.969, 20.92], [4.441, 9.697, 19.791], [5.375, 8.15, 23.171], [8.234, 2.904, 25.183], [9.381, 1.158, 24.749], [5.42, 6.403, 25.131], [2.283, 2.906, 19.909], [0.124, 4.66, 23.158], [5.407, 1.022, 20.861], [6.3, 2.914, 21.396], [9.604, 9.911, 21.3], [0.176, 2.91, 25.116], [2.554, 6.149, 19.796], [4.486, 6.684, 20.262], [4.122, 4.658, 24.752], [5.419, 9.907, 25.121], [0.321, 8.24, 21.126], [9.118, 7.455, 20.485], [2.658, 1.159, 23.354], [3.134, 6.82, 17.989], [4.123, 8.157, 24.752], [7.214, 5.924, 21.499], [6.766, 10.084, 21.368], [10.136, 1.42, 21.136], [2.654, 4.663, 23.356], [0.175, 6.408, 25.116], [9.072, 0.906, 17.459], [0.129, 1.164, 23.158], [4.124, 1.157, 24.75], [8.965, 3.133, 21.237], [1.172, 2.854, 21.551], [7.906, 1.157, 23.363], [4.945, 8.037, 18.465], [2.977, 2.91, 25.167], [2.977, 6.411, 25.171], [0.584, 1.548, 16.896], [4.803, 0.508, 12.056], [6.894, 8.189, 18.987], [8.345, 7.564, 14.929], [7.03, 7.036, 12.774], [3.236, 8.987, 15.52], [3.458, 1.404, 20.72], [7.182, 0.476, 17.049], [0.546, 8.313, 17.425], [5.724, 6.582, 17.281], [5.407, 3.403, 16.016], [8.558, 1.032, 19.653], [9.152, 0.369, 15.447], [7.698, 6.26, 18.202], [4.84, 9.353, 16.974], [3.538, 6.549, 13.103], [6.722, 9.244, 13.164], [7.89, 3.023, 12.59], [7.408, 9.62, 15.324], [1.055, 9.238, 15.513], [6.863, 3.985, 14.512], [4.157, 8.957, 13.582], [10.13, 3.755, 12.65], [0.611, 0.751, 14.724], [-0.141, 4.476, 17.449], [4.141, 5.322, 16.452], [0.115, 1.388, 12.602], [1.742, 7.539, 12.619], [5.177, 1.364, 16.846], [0.123, 3.332, 14.714]]}, "notes_on_the_results": {"known_limit": "Where our DFT code holds a lanthanide's 4f shell in the core, it uses pslibrary's PAW files with an added f projector. That projector was set by agreement with VASP, so a repeat in VASP isn't wholly independent. "}, "run_times": ["melt and quench of 2 cells with the learned potential PET-MAD, 64 runs (174 atoms): 2,479 to 5,408 s each on 4 vCPUs (AMD EPYC, Intel Xeon).", "r²SCAN relaxation in our DFT code, 127 runs (174 atoms): 151 to 1,354 s each on 16 vCPUs (AMD EPYC, Intel Xeon).", "HSE06 single point in our DFT code, 4 runs (174 atoms): 646 to 1,273 s each on 16 vCPUs (AMD EPYC, Intel Xeon)."]}